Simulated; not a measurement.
{"material": "amorphous SiO₂/largely crystalline HfO₂ with an oxide layer of 75% Sr and 25% Eu", "family": "dipole layers between amorphous silica and largely crystalline hafnia", "design": {"dopant": "Eu", "codopant": "Sr", "share": 75}, "added_cations_1e14_per_cm2": {"Eu": 1.81, "Sr": 5.44}, "method": "Learned potentials made this structure. NEP89 quenched the two films, and PET-MAD relaxed them, and then, with every mass set to 25 u, melted the middle of the stack at 5000 K, held it at 3200 K for 4.5 ps, cooled it to 1400 K in 9 ps and then to 100 K, and relaxed it. r²SCAN in VASP at 420 eV (PAW, Γ point, dipole correction) then relaxed it for up to 12 steps, towards 0.12 eV/Å. Atoms tagged 0 stayed where the potentials put them, and those tagged 2 moved as one body. A threshold shift is the vacuum step of a blank, which is the same stack with a layer of HfO₂, less this stack's. The learned potential is poor for open 4f shells, so it melted Y in place of Eu, and only the DFT relaxation tells the two apart. There Eu is trivalent, with its 4f electrons held in the core, so their levels are left out of the gap. Our DFT code has no PAW file of Eu, Gd or Yb with 4f in the core, so VASP calculated these cells. The undoped ones are our DFT code's.", "check_against_measurements": "This method missed its check: for six elements, differences between mean shifts were 0.32 V off, where 0.25 was allowed and predicting no change gives 0.44. That supports a large change's direction, and not its size. The other quantities are unchecked. No measured shift was compared for Eu. Measured with Sr alone, in other stacks: the most negative of five caps of unknown dose (Kirsch et al., Applied Physics Letters, 2008), whose shifts were 0.25 to 0.6 V in size (Sivasubramani et al., VLSI Symposium 2007).", "limits": "There is no silicon channel, gate metal or fixed charge, and the layer was put at the interface by hand. The potentials have no explicit long-range electrostatics. PET-MAD's energies favour large dipoles more than r²SCAN's do, so it probably exaggerates differences between layers. The slab's free faces can set its gap. The melt's height is fixed by an assumed volume for each oxide, which the added thickness mostly repeats.", "note": "This is one small glass. Its step scatters from glass to glass by 0.6 to 1.2 V, depending on the layer, so only the mean of many is a prediction. A state's shares are of its weight inside VASP's PAW spheres, and another division would give other shares.", "zero_of_the_shifts": "The blank only adds HfO₂ to HfO₂, which should shift nothing, yet its vacuum step lies 0.26 ± 0.05 V from that of the stack with no layer, for an unknown cause. So the zero of these shifts is unsure by about that much, and those from the blank were mostly more negative than the measured ones.", "threshold_shift_of_all_cells_V": {"mean": -1.008, "standard_error": 0.083, "cells": 128, "mean_from_the_stack_with_no_layer": -0.743}, "r2SCAN": {"vacuum_step_hafnia_less_silica_eV": -0.696, "slab_gap_eV": 3.27, "highest_filled_state_shares": {"O": 0.93, "Si": 0.0, "Hf": 0.01, "Sr": 0.06, "Eu": 0.0}, "lowest_empty_state_shares": {"O": 0.51, "Si": 0.33, "Hf": 0.03, "Sr": 0.1, "Eu": 0.03}, "threshold_shift_V": -1.161, "largest_force_left_eV_per_angstrom": 0.167, "dopants": {"Eu": {"effective_coordination_number": 4.57, "oxygen_bond_angstrom": 2.257, "share_of_its_oxygens_on_Si": 0.2, "share_of_its_oxygens_on_Hf": 0.7}, "Sr": {"effective_coordination_number": 4.17, "oxygen_bond_angstrom": 2.49, "share_of_its_oxygens_on_Si": 0.5, "share_of_its_oxygens_on_Hf": 0.44}}, "Si_O_Si_bridges": 44, "oxygens_on_one_Si": 8, "O_O_bonds": 0}, "structure_from_the_learned_potentials": {"cell_angstrom": [10.5, 10.5, 29.0], "elements": "O O Si O Si O O O O O Si Si O O O O O O O Si O O Si O O O O O Si O O O O Si O Si O Si O O Si O O O Si O O O Si O Si Si Si Si Si O O O O O O O O O Si Si Si Si O Si O Si Hf O O O Hf Hf O O O O O O Hf Hf O O O O O O O O O O O O O O O Hf Hf O O Hf Hf O O Hf Hf O O O Hf O O Hf Hf Hf O Hf O O O O O Hf O O Hf Hf O Hf O O O O Hf Hf O O Hf Hf O Sr Sr O O O Sr O Sr O Eu Sr O Eu Sr O O", "tags": "00010011011110000011101100110101000001010110010010111111110011111000000011221221212122212111122122222211211112222122112211212112221121111212111211111111111111111", "positions_angstrom": [[3.497, 2.172, 6.14], [4.709, 10.22, 8.467], [0.591, 2.062, 8.502], [7.413, 2.543, 9.278], [2.102, 1.363, 6.15], [1.678, 7.81, 5.042], [0.803, 2.259, 10.059], [2.866, 4.481, 11.562], [9.574, 1.588, 8.158], [8.752, 0.49, 10.337], [6.893, 4.026, 9.628], [9.437, 5.368, 11.317], [5.556, 3.888, 10.57], [1.025, 2.388, 5.484], [9.637, 4.157, 6.233], [4.038, 8.484, 5.694], [7.383, 0.137, 8.109], [5.687, 0.768, 6.3], [4.564, 8.706, 10.595], [4.464, 4.897, 11.409], [10.194, 6.069, 10.086], [10.448, 8.305, 8.775], [4.552, 0.982, 9.506], [8.123, 4.506, 10.7], [1.365, 6.654, 7.422], [8.922, 6.267, 7.853], [8.17, 7.724, 9.924], [2.334, 7.776, 9.687], [2.509, 8.99, 5.8], [9.364, 9.023, 12.007], [2.26, 10.498, 5.274], [3.118, 1.109, 10.319], [4.19, 7.248, 8.07], [8.236, 1.189, 8.977], [9.948, 6.637, 5.507], [6.011, 10.142, 7.441], [7.526, 5.428, 5.813], [3.942, 7.52, 9.694], [5.747, 3.474, 6.214], [6.476, 7.498, 18.12], [4.978, 2.168, 6.754], [8.669, 6.545, 12.208], [0.091, 4.516, 12.107], [4.911, 2.234, 8.397], [9.001, 5.64, 6.361], [6.807, 8.732, 11.874], [5.216, 6.1, 6.174], [1.629, 1.094, 7.698], [1.644, 3.989, 12.556], [0.963, 3.523, 7.861], [6.578, 7.131, 16.446], [9.421, 7.113, 9.105], [5.439, 9.642, 11.624], [1.696, 1.406, 11.1], [8.197, 8.009, 11.534], [4.424, 6.177, 10.431], [5.153, 4.938, 12.833], [1.754, 2.346, 12.424], [6.573, 4.87, 8.267], [2.074, 9.091, 7.352], [8.931, 1.039, 12.874], [5.641, 0.581, 10.691], [0.712, 0.181, 11.511], [4.918, 10.077, 13.044], [9.555, 0.125, 11.713], [6.244, 4.941, 6.66], [4.938, 7.596, 6.702], [1.471, 7.997, 8.348], [6.199, 8.6, 6.974], [1.042, 6.544, 5.823], [1.518, 5.007, 5.54], [0.704, 3.779, 6.259], [9.895, 8.934, 19.828], [4.378, 2.56, 19.542], [6.385, 6.458, 22.143], [9.885, 3.935, 21.953], [6.29, 3.555, 19.806], [8.135, 5.342, 22.435], [8.131, 9.221, 23.889], [8.145, 10.274, 20.275], [6.385, 3.933, 21.951], [8.199, 5.023, 20.295], [2.885, 6.457, 22.145], [6.381, 4.934, 18.386], [4.634, 5.343, 22.435], [1.133, 0.095, 22.421], [8.138, 6.782, 23.955], [8.053, 2.516, 20.045], [9.884, 1.214, 22.135], [2.795, 10.454, 18.342], [8.115, 7.738, 20.071], [9.882, 10.251, 18.285], [4.603, 5.07, 20.279], [4.632, 9.222, 23.893], [4.635, 6.782, 23.958], [1.432, 2.102, 16.724], [6.382, 9.186, 21.94], [4.633, 3.968, 23.904], [9.885, 6.46, 22.133], [4.633, 1.527, 23.95], [9.885, 9.188, 21.938], [6.386, 7.932, 23.526], [4.597, 6.316, 18.524], [4.66, 10.296, 20.23], [2.885, 9.183, 21.939], [8.22, 6.234, 18.661], [9.843, 3.618, 19.825], [8.134, 1.158, 16.439], [9.737, 2.304, 18.268], [1.134, 5.343, 22.434], [9.885, 7.93, 23.52], [1.135, 3.969, 23.906], [1.134, 1.526, 23.952], [2.938, 7.618, 18.157], [2.885, 7.932, 23.526], [2.884, 1.209, 22.134], [6.426, 2.261, 18.15], [4.804, 0.878, 18.302], [9.885, 2.676, 23.533], [6.384, 2.675, 23.531], [1.277, 2.563, 19.729], [0.983, 1.078, 18.358], [8.133, 3.968, 23.908], [1.162, 7.843, 19.96], [2.883, 3.933, 21.95], [1.127, 5.103, 20.243], [5.08, 6.444, 16.36], [4.633, 0.093, 22.419], [1.13, 6.781, 23.955], [6.384, 1.21, 22.137], [8.142, 0.998, 18.478], [2.843, 3.837, 19.876], [8.134, 1.526, 23.954], [2.867, 9.017, 19.808], [1.1, 10.334, 20.29], [7.824, 6.042, 16.525], [9.827, 7.502, 18.244], [1.133, 9.221, 23.892], [1.151, 6.408, 18.447], [8.134, 0.096, 22.42], [6.449, 10.168, 18.31], [4.674, 7.764, 19.952], [6.417, 8.894, 19.858], [2.884, 2.675, 23.529], [7.028, 8.358, 15.565], [10.207, 1.078, 15.008], [4.335, 4.472, 14.95], [1.918, 4.323, 14.106], [1.013, 6.247, 16.467], [4.515, 0.544, 16.437], [9.732, 7.801, 15.691], [6.268, 3.013, 14.848], [6.337, 0.136, 15.016], [9.431, 3.534, 15.202], [0.717, 4.116, 16.054], [7.122, 2.931, 12.684], [0.732, 9.542, 15.56], [7.644, 3.394, 16.354], [2.909, 9.206, 16.04], [2.927, 4.998, 18.211], [9.887, 4.926, 18.261]]}, "structure_after_r2SCAN": {"cell_angstrom": [10.5, 10.5, 29.0], "elements": "O O Si O Si O O O O O Si Si O O O O O O O Si O O Si O O O O O Si O O O O Si O Si O Si O O Si O O O Si O O O Si O Si Si Si Si Si O O O O O O O O O Si Si Si Si O Si O Si Hf O O O Hf Hf O O O O O O Hf Hf O O O O O O O O O O O O O O O Hf Hf O O Hf Hf O O Hf Hf O O O Hf O O Hf Hf Hf O Hf O O O O O Hf O O Hf Hf O Hf O O O O Hf Hf O O Hf Hf O Sr Sr O O O Sr O Sr O Eu Sr O Eu Sr O O", "tags": "00010011011110000011101100110101000001010110010010111111110011111000000011221221212122212111122122222211211112222122112211212112221121111212111211111111111111111", "positions_angstrom": [[3.497, 2.172, 6.14], [4.709, 10.22, 8.467], [0.591, 2.062, 8.502], [7.4, 2.523, 9.298], [2.102, 1.363, 6.15], [1.678, 7.81, 5.042], [0.796, 2.232, 10.058], [2.828, 4.35, 11.321], [9.574, 1.588, 8.158], [8.737, 0.456, 10.318], [6.894, 4.027, 9.61], [9.441, 5.33, 11.296], [5.538, 3.858, 10.497], [1.025, 2.388, 5.484], [9.637, 4.157, 6.233], [4.038, 8.484, 5.694], [7.383, 0.137, 8.109], [5.687, 0.768, 6.3], [4.559, 8.687, 10.579], [4.411, 4.829, 11.33], [10.185, 6.072, 10.078], [10.448, 8.305, 8.775], [4.544, 0.977, 9.508], [8.126, 4.491, 10.656], [1.365, 6.654, 7.422], [8.922, 6.267, 7.853], [8.137, 7.701, 9.907], [2.33, 7.772, 9.686], [2.509, 8.99, 5.8], [9.384, 8.938, 11.945], [2.26, 10.498, 5.274], [3.103, 1.077, 10.305], [4.19, 7.248, 8.07], [8.236, 1.189, 8.977], [9.948, 6.637, 5.507], [6.011, 10.142, 7.441], [7.526, 5.428, 5.813], [3.933, 7.495, 9.69], [5.747, 3.474, 6.214], [6.987, 7.456, 17.702], [4.978, 2.168, 6.754], [8.65, 6.498, 12.183], [0.123, 4.483, 12.028], [4.911, 2.234, 8.397], [9.001, 5.64, 6.361], [6.81, 8.741, 11.858], [5.216, 6.1, 6.174], [1.629, 1.094, 7.698], [1.68, 3.961, 12.444], [0.963, 3.523, 7.861], [7.066, 7.038, 16.044], [9.414, 7.116, 9.105], [5.403, 9.595, 11.636], [1.684, 1.366, 11.089], [8.172, 7.956, 11.525], [4.411, 6.155, 10.414], [5.047, 4.837, 12.764], [1.734, 2.294, 12.415], [6.573, 4.87, 8.267], [2.074, 9.091, 7.352], [8.864, 0.889, 12.853], [5.603, 0.57, 10.737], [0.69, 0.144, 11.487], [4.872, 9.965, 13.074], [9.539, 0.041, 11.674], [6.244, 4.941, 6.66], [4.938, 7.596, 6.702], [1.471, 7.997, 8.348], [6.199, 8.6, 6.974], [1.042, 6.544, 5.823], [1.518, 5.007, 5.54], [0.704, 3.779, 6.259], [10.405, 8.892, 19.396], [4.877, 2.522, 19.132], [6.899, 6.366, 21.701], [10.399, 3.843, 21.511], [6.815, 3.515, 19.405], [8.649, 5.25, 21.993], [8.645, 9.129, 23.447], [8.658, 10.225, 19.844], [6.899, 3.841, 21.509], [8.712, 4.972, 19.881], [3.399, 6.365, 21.702], [6.925, 4.882, 17.996], [5.148, 5.251, 21.993], [1.647, 0.003, 21.979], [8.652, 6.69, 23.513], [8.604, 2.48, 19.618], [10.398, 1.122, 21.693], [3.323, 10.395, 17.932], [8.621, 7.701, 19.647], [10.404, 10.23, 17.871], [5.113, 5.02, 19.853], [5.146, 9.13, 23.451], [5.149, 6.69, 23.516], [2.005, 1.951, 16.31], [6.896, 9.094, 21.497], [5.147, 3.876, 23.462], [10.399, 6.368, 21.691], [5.147, 1.435, 23.508], [10.399, 9.096, 21.495], [6.9, 7.84, 23.083], [5.102, 6.275, 18.119], [5.18, 10.237, 19.814], [3.399, 9.091, 21.497], [8.74, 6.207, 18.266], [10.363, 3.568, 19.413], [8.602, 1.138, 16.081], [10.295, 2.29, 17.82], [1.648, 5.251, 21.992], [10.399, 7.838, 23.078], [1.649, 3.877, 23.464], [1.648, 1.434, 23.51], [3.46, 7.551, 17.769], [3.399, 7.84, 23.084], [3.398, 1.117, 21.691], [6.937, 2.21, 17.816], [5.312, 0.848, 17.934], [10.399, 2.584, 23.091], [6.898, 2.583, 23.089], [1.804, 2.534, 19.286], [1.52, 1.008, 17.971], [8.647, 3.876, 23.465], [1.677, 7.827, 19.543], [3.397, 3.841, 21.508], [1.657, 5.061, 19.813], [5.594, 6.301, 16.014], [5.147, 0.001, 21.977], [1.644, 6.689, 23.513], [6.898, 1.118, 21.695], [8.671, 0.974, 18.076], [3.363, 3.793, 19.453], [8.648, 1.434, 23.511], [3.397, 8.954, 19.373], [1.608, 10.294, 19.862], [8.353, 6.004, 16.144], [10.347, 7.468, 17.848], [1.647, 9.129, 23.45], [1.691, 6.4, 18.046], [8.648, 0.004, 21.978], [6.964, 10.137, 17.881], [5.205, 7.728, 19.528], [6.932, 8.854, 19.421], [3.398, 2.583, 23.087], [7.457, 8.233, 15.093], [10.628, 1.057, 14.647], [4.457, 4.284, 14.941], [2.104, 4.36, 13.921], [1.509, 6.196, 16.11], [5.038, 0.673, 16.065], [10.278, 7.695, 15.221], [6.5, 2.982, 14.587], [6.904, 0.051, 14.758], [9.802, 3.485, 14.846], [1.009, 3.996, 15.93], [7.028, 2.708, 12.407], [1.175, 9.5, 15.006], [7.98, 3.444, 16.007], [3.431, 9.447, 15.322], [3.461, 4.931, 17.775], [10.376, 4.901, 17.883]]}, "run_times": ["melt and quench of 2 cells with the learned potential PET-MAD, 64 runs (161 atoms): 1,931 to 5,747 s each on 4 vCPUs (AMD EPYC, Intel Xeon).", "r²SCAN relaxation in VASP, 128 runs (161 atoms): 1,063 to 5,224 s each on 16 vCPUs (AMD EPYC, Intel Xeon).", "HSE06 single point in VASP, 4 runs (161 atoms): 1,303 to 2,457 s each on 16 vCPUs (AMD EPYC, Intel Xeon)."]}